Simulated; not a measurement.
{"formula": "Y3ScAl8", "space_group": "R3m", "property": "surface energy and work function", "of": {"face": "(0 1 -1 2)", "terminations": ["6 Al, with 2 Y at 1.69 Å beneath it as cut", "YSc, with 2 Al at 0.56 Å beneath it as cut"]}, "method": {"name": "r²SCAN on a slab", "program": "dft", "known_error": "In our r²SCAN tests, work functions were 0.2 eV too low on average and up to 0.7 (37 faces of 16 crystals), and five elements' mean surface energies within 21% of measurement; compounds' are untested."}, "notes": ["The surface stress is rough: in our test on one face of a metal, it went from 0.8 to 1.9 N/m with the mesh and the thickness.", "The cut breaks 22.9 Y–Al (3.22 to 3.25 Å), 11.4 Al–Al (2.73 to 2.78 Å), 11.4 Sc–Al (3.21 to 3.23 Å), 1.9 Y–Sc (3.37 Å) and 1.9 Y–Y (3.38 Å) bonds per nm², for the two new faces together.", "The slab's two sides differ, so its energy and stress are their means, and any pair of numbers is in the order of the terminations.", "The slab is bare and stoichiometric. A learned potential (PET-OMat) chose its cut and starting positions, from which r²SCAN relaxed it, with its middle held. A reconstruction may have been missed, and no other thickness was tried."], "values": {"mean_surface_energy_J_per_m2": 1.38, "work_function_eV": [4.41, 3.44], "mean_tensile_surface_stress_averaged_over_directions_N_per_m": 1.2, "outer_atoms_move_out_from_slab_middle_A": [{"Al": -0.07}, {"Sc": -0.28, "Y": -0.05}]}, "structure": {"cell": {"a": 5.503, "c": 26.989}, "sites": [["Y", "3a", 0, 0, 0], ["Y", "3a", 0, 0, 0.1257], ["Y", "3a", 0, 0, 0.5018], ["Sc", "3a", 0, 0, 0.6255], ["Al", "3a", 0, 0, 0.3129], ["Al", "3a", 0, 0, 0.8134], ["Al", "9b", 0.1672, 0.8328, 0.3955], ["Al", "9b", 0.1665, 0.8335, 0.8976]], "relaxed_in": "r²SCAN", "starting_structure": "a calculated one from the Alexandria database", "slab": {"atoms": 36, "thickness_A": 13.5, "surface_cell": {"a": 5.5, "b": 9.54, "gamma": 90.0}}}, "ground_state": {"method": "r²SCAN", "program": "dft", "energy_above_hull_meV_per_atom": 7, "magnetic_order": "none"}, "notes_on_the_results": {"notes": ["Another cut of this face gives 1.4 J/m², as the mean of its two sides."]}, "run_times": {"this_property": ["The learned potential PET-OMat, first guess at the structure, which DFT may not use (12 atoms): 9 s on 4 vCPUs (AMD EPYC).", "The learned potential PET-OMat, screening and relaxations of candidate slabs, 3 runs (at most 112 atoms): from 75 s (1 face) to 3.8 min (12 faces) on 16 vCPUs, summing to 6.3 min.", "r²SCAN relaxation in a fixed cell, 6 runs (cell with vacuum): from 9 s (24 atoms, 49 k-points, 4 steps) to 2.6 min (72 atoms, 16 k-points, 4 steps) on 16 vCPUs, summing to 6.7 min.", "r²SCAN single point, 10 runs: from 10 s (24 atoms, 100 k-points, cell with vacuum) to 2.0 min (72 atoms, 30 k-points, cell with vacuum) on 16 vCPUs, summing to 6.8 min.", "Together these used 5.3 vCPU-hours.", "These runs were for 6 cuts of its faces together."]}}